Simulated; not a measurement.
{"formula": "BaCaAg2As2", "space_group": "P-3m1", "property": "phonon spectrum", "method": {"name": "harmonic phonons by finite displacements in r²SCAN+rVV10", "program": "The DFT code for the forces and phonopy 4.13 for the interpolation, with our own scripts for the force constants and sums", "known_error": "In our tests of r²SCAN on insulators without moments, the highest optical frequency at Γ, without any longitudinal shift, was typically 1.3% from the measured one (91 crystals) and the entropy at 298 K 1.2% (62), with nine in ten within about 6 and 4%, but one soft polar mode was 30% too low."}, "notes": ["The force constants are from frozen waves at 4 distinct wavevectors, on a superlattice that is at least 9 Å across.", "The LO–TO splitting is from Born charges and ε∞ found by perturbation theory with r²SCAN.", "The optical frequencies at Γ are without the shift of the longitudinal modes.", "On a superlattice under 10 Å across the displacements may be off by 5% or more, since it has few of the long waves on which they rest.", "The sums over the modes are given whether or not the crystal survives to each temperature, and leave out anharmonicity and thermal expansion.", "An instability between the calculated wavevectors could be missed, as could a weak one to a uniform strain.", "The Debye temperature is that of a Debye spectrum with the same mean frequency, and can lie far from the usual one, which rests on the sound waves.", "The dispersion's lines are in the reciprocal axes of the conventional cell, and run from Γ up to the wave that doubles the primitive cell. A point with * is interpolated, which is least sure for the lowest branches, and can make a real mode imaginary. At ζ = 0 the longitudinal modes have their shift for that direction. On a superlattice under 10 Å across, a low mode with * can be off by half or more, as one was in our test of HfVGe."], "caution": "The crystal's structure or ground state is in some doubt; see the notes after the results.", "structure": {"cell": {"a": 4.533, "c": 8.227}, "sites": [["Ba", "1a", 0, 0, 0], ["Ca", "1b", 0, 0, 0.5], ["Ag", "2d", "1/3", "2/3", 0.2897], ["As", "2d", "1/3", "2/3", 0.7307]], "relaxed_in": "r²SCAN+rVV10", "starting_structure": "a calculated one from the Alexandria database"}, "values": {"has_imaginary_modes": false, "highest_frequency_cm-1": 216, "optical_frequencies_at_gamma_cm-1": [41, 69, 69, 70, 80, 80, 110, 112, 153, 153, 173, 173, 179, 179, 204], "highest_longitudinal_frequency_at_gamma_cm-1": 216, "frequencies_at_zone_boundary_cm-1": {"M": [35, 61, 66, 71, 75, 76, 82, 89, 104, 112, 117, 145, 161, 180, 191, 191, 193, 198], "A": [42, 42, 44, 44, 51, 61, 87, 87, 88, 92, 144, 153, 153, 176, 176, 177, 177, 216], "L": [52, 58, 62, 67, 70, 75, 85, 90, 104, 105, 121, 145, 161, 180, 189, 191, 192, 198]}, "dispersion_cm-1": {"(ζ, 0, 0)": {"ζ = 0": [0, 0, 0, 41, 69, 69, 70, 80, 82, 110, 112, 153, 158, 173, 179, 179, 200, 204], "ζ = 1/8*": [25, 26, 45, 48, 63, 68, 76, 80, 90, 107, 108, 150, 156, 176, 182, 184, 197, 202], "ζ = 1/4*": [44, 48, 53, 58, 66, 80, 87, 89, 91, 104, 105, 146, 157, 182, 183, 186, 191, 203], "ζ = 3/8*": [40, 60, 63, 67, 68, 78, 83, 93, 104, 107, 112, 145, 168, 169, 189, 190, 196, 199], "ζ = 1/2": [35, 61, 66, 71, 75, 76, 82, 89, 104, 112, 117, 145, 161, 180, 191, 191, 193, 198]}, "(ζ, ζ, 0)": {"ζ = 0": [0, 0, 0, 41, 69, 69, 70, 80, 82, 110, 112, 153, 158, 173, 179, 179, 200, 204], "ζ = 1/6*": [48, 51, 52, 63, 73, 83, 88, 88, 95, 101, 106, 149, 158, 174, 185, 190, 193, 203], "ζ = 1/4*": [45, 53, 65, 75, 76, 81, 89, 91, 102, 105, 114, 155, 162, 170, 182, 186, 202, 202], "ζ = 1/3*": [48, 48, 72, 77, 77, 80, 85, 100, 100, 113, 113, 152, 170, 170, 181, 181, 201, 206], "ζ = 1/2": [35, 61, 66, 71, 75, 76, 82, 89, 104, 112, 117, 145, 161, 180, 191, 191, 193, 198]}, "(0, 0, ζ)": {"ζ = 0": [0, 0, 0, 69, 69, 70, 74, 80, 80, 112, 141, 153, 153, 173, 173, 179, 179, 216], "ζ = 1/8*": [12, 12, 17, 66, 66, 69, 75, 81, 81, 110, 142, 153, 153, 174, 174, 179, 179, 216], "ζ = 1/4*": [23, 23, 32, 60, 60, 67, 78, 84, 84, 105, 143, 153, 153, 174, 174, 179, 179, 216], "ζ = 3/8*": [33, 33, 45, 52, 52, 64, 83, 86, 86, 98, 143, 153, 153, 176, 176, 178, 178, 216], "ζ = 1/2": [42, 42, 44, 44, 51, 61, 87, 87, 88, 92, 144, 153, 153, 176, 176, 177, 177, 216]}}, "density_of_states": {"bin_width_cm-1": 20, "percent_of_modes": [0, 2, 12, 19, 15, 13, 0, 8, 9, 17, 5]}, "mean_frequency_cm-1": 117, "mean_frequency_by_element_cm-1": {"Ba": 86, "Ca": 158, "Ag": 94, "As": 136}, "debye_temperature_of_the_mean_frequency_K": 225, "widest_gap_cm-1": 0, "zero_point_energy_meV_per_atom": 21.8, "vibrational_free_energy_meV_per_atom": {"50 K": 21, "100 K": 14, "200 K": -13, "298 K": -51, "600 K": -214, "1000 K": -489}, "vibrational_entropy_J_per_K_mol_atoms": {"50 K": 6.9, "100 K": 17.8, "200 K": 32.9, "298 K": 42.3, "600 K": 59.5, "1000 K": 72.2}, "isochoric_heat_capacity_J_per_K_mol_atoms": {"50 K": 11.7, "100 K": 19.4, "200 K": 23.3, "298 K": 24.2, "600 K": 24.7, "1000 K": 24.9}, "isochoric_specific_heat_at_298_K_J_per_g_K": 0.267, "mean_on_site_force_constant_N_per_m": {"Ba": 65, "Ca": 61, "Ag": 71, "As": 96}, "rms_displacement_along_one_axis_at_298_K_Å": {"Ba": 0.1, "Ca": 0.109, "Ag": 0.119, "As": 0.104}, "rms_displacement_along_one_axis_at_0_K_Å": {"Ba": 0.04, "Ca": 0.055, "Ag": 0.046, "As": 0.046}, "rms_displacement_by_axis_at_298_K_Å": {"Ba": {"c": 0.097, "perpendicular to c": 0.101}, "Ca": {"c": 0.099, "perpendicular to c": 0.113}, "Ag": {"c": 0.15, "perpendicular to c": 0.1}, "As": {"c": 0.134, "perpendicular to c": 0.086}}}, "ground_state": {"method": "r²SCAN+rVV10", "program": "dft", "energy_above_hull_meV_per_atom": 18, "magnetic_order": "none"}, "notes_on_the_results": {"notes": ["The zone's boundary is listed only where a wave doubles the cell. The softest mode there has 69% of its kinetic energy on Ag and 15% on Ba. Ag moves furthest.", "The spectrum has no gap wider than 6 cm⁻¹.", "The remaining notes are on the crystal's structure and ground state.", "In r²SCAN+rVV10, a gap as narrow as this crystal's is often half the real one, or less."]}, "run_times": {"this_property": ["r²SCAN+rVV10 single point (6 atoms, 576 k-points): 26 s on 4 vCPUs (AMD EPYC).", "r²SCAN+rVV10 single point, 25 runs: from 20 s (6 atoms, 576 k-points) to 46 s (12 atoms, 288 k-points) on 16 vCPUs (AMD EPYC), summing to 14 min.", "r²SCAN DFPT permittivity and Born charges with their ground state (6 atoms, 320 k-points, further k-points of its own for the field's response): 71 s on 16 vCPUs (AMD EPYC).", "phonopy, phonon spectrum and thermal properties from given force constants (6 atoms): 2 s on 4 vCPUs (AMD EPYC).", "phonopy, phonon density of states from given force constants (6 atoms): 2 s on 4 vCPUs (AMD EPYC).", "phonopy, phonon dispersion from given force constants (6 atoms): 2 s on 4 vCPUs (AMD EPYC).", "Together these used 4.2 vCPU-hours."]}}